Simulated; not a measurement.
{"formula": "LaY2Co9", "space_group": "R-3m", "property": "electric field gradients and quadrupole couplings", "method": {"name": "r²SCAN", "program": "dft", "known_error": "In our tests on 74 crystals, none a known magnet or with a U, 83 quadrupole couplings lay typically 10% from the measured ones, but small ones can be far off, and in four salts with nearly degenerate d orbitals Fe's Mössbauer splittings were mostly 1.6 to 3 times too large."}, "notes": ["The gradients are for atoms at rest. Vzz is the tensor's principal value of largest size. A coupling is the size of eQVzz/h, for the isotope's tabulated quadrupole moment Q (Stone, IAEA, INDC(NDS)-0833, 2021). A site's number counts its element's sites in the structure's order.", "The gradients are those of the magnetic state, whose order, uneven filling of the orbitals or slight distortion can give a site a gradient or an asymmetry that the structure's symmetry forbids. Where it makes a site's atoms differ, the largest is given. An NQR line leaves out the hyperfine field of that order, which would split it.", "The remaining notes are on the crystal's structure and ground state.", "r²SCAN puts the magnetic metals Cr, Fe and Co too low in energy beside many of their compounds, so one that has been made can seem unstable, most of all where that element is among its competing phases.", "r²SCAN can give a metal moments that are too large, or that the real one lacks, and can choose the wrong order."], "caution": "Some of these results are doubtful; see the notes after them.", "structure": {"cell": {"a": 5.148, "c": 23.709}, "sites": [["La", "3a", 0, 0, 0], ["Y", "6c", 0, 0, 0.1424], ["Co", "3b", 0, 0, 0.5], ["Co", "6c", 0, 0, 0.3267], ["Co", "18h", 0.1712, 0.8288, 0.2511]], "relaxed_in": "r²SCAN", "starting_structure": "a calculated one from the Alexandria database"}, "values": {"sites": {"La": {"Vzz_1e21_V_per_m2": 14.5, "asymmetry": 0.0, "isotope": "139La", "quadrupole_coupling_size_MHz": 72.4, "highest_NQR_line_MHz": 15.5}, "Y": {"Vzz_1e21_V_per_m2": 1.46, "asymmetry": 0.0}, "Co1": {"Vzz_1e21_V_per_m2": 0.45, "asymmetry": 0.0, "Vzz_axis": "along c", "isotope": "59Co", "quadrupole_coupling_size_MHz": 4.53, "highest_NQR_line_MHz": 0.971}, "Co2": {"Vzz_1e21_V_per_m2": -0.71, "asymmetry": 0.0, "Vzz_axis": "along c", "isotope": "59Co", "quadrupole_coupling_size_MHz": 7.2, "highest_NQR_line_MHz": 1.54}, "Co3": {"Vzz_1e21_V_per_m2": 2.65, "asymmetry": 0.85, "Vzz_axis": "at right angles to c", "isotope": "59Co", "quadrupole_coupling_size_MHz": 26.9, "highest_NQR_line_MHz": 5.31}}}, "ground_state": {"method": "r²SCAN", "program": "dft", "energy_above_hull_meV_per_atom": 72, "magnetic_order": "ferromagnetic"}, "notes_on_the_results": {"notes": ["By Löwdin's projections, Co1's d orbitals hold 7.73 electrons, and dxy + dx²−y² − (dxz + dyz)/2 − dz² is +0.22, with z along the axis of Vzz; Co2's d orbitals hold 7.75 electrons, and dxy + dx²−y² − (dxz + dyz)/2 − dz² is +0.20, with z along the axis of Vzz; Co3's d orbitals hold 7.79 electrons, and dxy + dx²−y² − (dxz + dyz)/2 − dz² is −0.08, with z along the axis of Vzz. These counts move charge from anions to cations, so they compare only between sites with like neighbours, and to about 0.03 electron. A positive imbalance makes Vzz more positive, but uneven p orbitals, which aren't counted, often outweigh it.", "At La and Y, a coarser mesh of k-points may change the gradient by up to a quarter, or by 0.04 × 10²¹ V/m² where it is small.", "Where the asymmetry is near 1, Vzz's sign and axis say little."]}, "run_times": {"this_property": ["r²SCAN single point with electric field gradients, 2 runs (12 atoms, spin-polarised): 42 s (500 k-points) and 89 s (1,323 k-points) on 16 vCPUs (Intel Xeon).", "r²SCAN single point (12 atoms, 500 k-points, spin-polarised): 25 s on 16 vCPUs (AMD EPYC).", "Together these used 42 vCPU-minutes."]}}